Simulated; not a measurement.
{"material": "amorphous Zr₀.₈Tm₀.₂O₁.₉ on GaN", "family": "amorphous insulators on GaN and silicon carbide", "design": {"channel": "GaN", "host": "Zr", "guest": "Tm", "share": 0.2, "nitrogen": 0}, "what": "one periodic stack of amorphous Zr₀.₈Tm₀.₂O₁.₉ and GaN(0001), with two interfaces", "formula": "Ga120Tm8Zr32H18N120O85", "method": "Quenched from the melt with the learned potential PET-MAD, and partly relaxed in r²SCAN (our DFT code) with the channel's inner planes held. The barriers use this stack's line-up, HSE06 edges for the channel, and dielectric-dependent PBE0 edges for the vibrating glass. The channel is two mirrored halves, whose backs are capped with hydrogen and face each other across a gap.", "check_against_measurements": {"summary": "Barriers for holes were compared with 18 photoemission values from three groups, mostly of simple oxides on GaN. A change of insulator within one group's values was 0.63 eV off, against 1.03 eV for predicting no change, but among the metal oxides alone it was hardly better than predicting no change. Barriers for electrons failed the same check (1.6 eV off, no better than no change), and oxynitrides, the interface's own dipole and the other properties are unchecked.", "properties": {"barrier for holes": {"bar": "missed, with an error in a change of 0.63 eV, where 0.5 was allowed and predicting no change gives 1.03", "least_change_taken_as_resolved": "0.65 eV"}}, "failed": {"barrier for electrons": "an error in a change of 1.63 eV, against a bar of 0.50 and 1.60 for predicting no change"}}, "known_limit": "Against 12 measured cases on GaN and SiC, ten of this method's conduction edges were within about 0.8 eV, as often high as low. MgO's was about 3 eV too low, and that of an oxide of Al and Ti 1.5 eV too high. So a change in the barrier for electrons between insulators was no better than predicting none. Where our DFT code holds a lanthanide's 4f shell in the core, it uses pslibrary's PAW files with an added f projector. That projector was set by agreement with VASP, so a repeat in VASP isn't wholly independent.", "caveats": ["The learned potential treated Tm as Lu. DFT has Tm with its 4f shell in the core, so the edges leave out any 4f levels.", "By our own rule, a cell is partly crystallised if its cations' strongest Bragg peak is over half a perfect crystal's. Glassy ones have 0.15 to 0.4 of it, and some lie between.", "The hybrid's gaps of these glasses can miss those of real films by about 2 eV either way. Silica's is 9.9 eV against a measured 8.9 (Afanas'ev and Stesmans, 2000), and MgO's barriers on GaN are 2.3 eV for holes and 0.1 for electrons, against a measured 1.2 and 2.8 (Supardan and colleagues, 2019)."], "against_photoemission": "This very pair wasn't compared. In the check's ZrO₂ on GaN, the insulator's conduction edge over the channel's valence edge is 0.32 eV below one group's measured value, and the barrier for holes is 0.75 eV above one group's measured value. This design may miss by another amount.", "quench_ps": 13.8, "partly_crystallised": false, "strongest_bragg_peak_of_the_cations": 0.323, "barriers_ev": {"electrons": 1.468, "holes": 0.982}, "r2scan_gap_at_one_k_point_ev": 2.43, "largest_force_left_ev_angstrom": 0.104, "structure_from_learned_potential": {"lattice_angstrom": [[9.567, 5.524, 0.0], [-9.567, 5.524, 0.0], [0.0, 0.0, 47.04]], "sites_fractional": [["Ga", 0.9998, 0.5025, 0.5993], ["Ga", 0.1631, 0.8371, 0.5952], ["Ga", 0.9948, 0.0074, 0.5938], ["Ga", 0.1657, 0.3379, 0.5967], ["Ga", 0.3332, 0.6733, 0.5964], ["Ga", 0.3279, 0.167, 0.5968], ["Ga", 0.501, 0.5058, 0.5972], ["Ga", 0.666, 0.8332, 0.5971], ["Ga", 0.4993, 0.0029, 0.5947], ["Ga", 0.6649, 0.3349, 0.5964], ["Ga", 0.8313, 0.6659, 0.5976], ["Ga", 0.8279, 0.1687, 0.5944], ["N", 0.1629, 0.6688, 0.5834], ["N", 0.3311, 0.0027, 0.5823], ["N", 0.1656, 0.1723, 0.5822], ["N", 0.3332, 0.5051, 0.5837], ["N", 0.5005, 0.8352, 0.5827], ["N", 0.4966, 0.3351, 0.5835], ["N", 0.6672, 0.6674, 0.5825], ["N", 0.8267, 0.0012, 0.5817], ["N", 0.6628, 0.1697, 0.5816], ["N", 0.8346, 0.5008, 0.5836], ["N", 0.9953, 0.8367, 0.5833], ["N", 0.9984, 0.3374, 0.5832], ["Ga", 0.1656, 0.6661, 0.5416], ["Ga", 0.3332, 0.0008, 0.541], ["Ga", 0.1673, 0.168, 0.541], ["Ga", 0.3338, 0.5007, 0.5418], ["Ga", 0.5005, 0.8332, 0.5413], ["Ga", 0.4996, 0.3338, 0.5418], ["Ga", 0.667, 0.6666, 0.5415], ["Ga", 0.8318, 0.9996, 0.5407], ["Ga", 0.6662, 0.1674, 0.5407], ["Ga", 0.8341, 0.5001, 0.5419], ["Ga", 0.9988, 0.833, 0.5414], ["Ga", 0.0002, 0.3347, 0.5416], ["N", 0.0, 0.5, 0.5276], ["N", 0.1667, 0.8333, 0.5276], ["N", 0.0, 0.0, 0.5276], ["N", 0.1667, 0.3333, 0.5276], ["N", 0.3333, 0.6667, 0.5276], ["N", 0.3333, 0.1667, 0.5276], ["N", 0.5, 0.5, 0.5276], ["N", 0.6667, 0.8333, 0.5276], ["N", 0.5, 0.0, 0.5276], ["N", 0.6667, 0.3333, 0.5276], ["N", 0.8333, 0.6667, 0.5276], ["N", 0.8333, 0.1667, 0.5276], ["Ga", 0.0, 0.5, 0.486], ["Ga", 0.1667, 0.8333, 0.486], ["Ga", 0.0, 0.0, 0.486], ["Ga", 0.1667, 0.3333, 0.486], ["Ga", 0.3333, 0.6667, 0.486], ["Ga", 0.3333, 0.1667, 0.486], ["Ga", 0.5, 0.5, 0.486], ["Ga", 0.6667, 0.8333, 0.486], ["Ga", 0.5, 0.0, 0.486], ["Ga", 0.6667, 0.3333, 0.486], ["Ga", 0.8333, 0.6667, 0.486], ["Ga", 0.8333, 0.1667, 0.486], ["N", 0.1667, 0.6667, 0.4724], ["N", 0.3333, 1.0, 0.4724], ["N", 0.1667, 0.1667, 0.4724], ["N", 0.3333, 0.5, 0.4724], ["N", 0.5, 0.8333, 0.4724], ["N", 0.5, 0.3333, 0.4724], ["N", 0.6667, 0.6667, 0.4724], ["N", 0.8333, 1.0, 0.4724], ["N", 0.6667, 0.1667, 0.4724], ["N", 0.8333, 0.5, 0.4724], ["N", 0.0, 0.8333, 0.4724], ["N", 1.0, 0.3333, 0.4724], ["Ga", 0.1667, 0.6667, 0.4308], ["Ga", 0.3333, 1.0, 0.4308], ["Ga", 0.1667, 0.1667, 0.4308], ["Ga", 0.3333, 0.5, 0.4308], ["Ga", 0.5, 0.8333, 0.4308], ["Ga", 0.5, 0.3333, 0.4308], ["Ga", 0.6667, 0.6667, 0.4308], ["Ga", 0.8333, 1.0, 0.4308], ["Ga", 0.6667, 0.1667, 0.4308], ["Ga", 0.8333, 0.5, 0.4308], ["Ga", 0.0, 0.8333, 0.4308], ["Ga", 1.0, 0.3333, 0.4308], ["N", 0.0, 0.5, 0.4172], ["N", 0.1667, 0.8333, 0.4172], ["N", 0.0, 0.0, 0.4172], ["N", 0.1667, 0.3333, 0.4172], ["N", 0.3333, 0.6667, 0.4172], ["N", 0.3333, 0.1667, 0.4172], ["N", 0.5, 0.5, 0.4172], ["N", 0.6667, 0.8333, 0.4172], ["N", 0.5, 0.0, 0.4172], ["N", 0.6667, 0.3333, 0.4172], ["N", 0.8333, 0.6667, 0.4172], ["N", 0.8333, 0.1667, 0.4172], ["Ga", 0.0, 0.5, 0.3756], ["Ga", 0.1667, 0.8333, 0.3756], ["Ga", 0.0, 0.0, 0.3756], ["Ga", 0.1667, 0.3333, 0.3756], ["Ga", 0.3333, 0.6667, 0.3756], ["Ga", 0.3333, 0.1667, 0.3756], ["Ga", 0.5, 0.5, 0.3756], ["Ga", 0.6667, 0.8333, 0.3756], ["Ga", 0.5, 0.0, 0.3756], ["Ga", 0.6667, 0.3333, 0.3756], ["Ga", 0.8333, 0.6667, 0.3756], ["Ga", 0.8333, 0.1667, 0.3756], ["N", 0.1667, 0.6667, 0.362], ["N", 0.3333, 1.0, 0.362], ["N", 0.1667, 0.1667, 0.362], ["N", 0.3333, 0.5, 0.362], ["N", 0.5, 0.8333, 0.362], ["N", 0.5, 0.3333, 0.362], ["N", 0.6667, 0.6667, 0.362], ["N", 0.8333, 1.0, 0.362], ["N", 0.6667, 0.1667, 0.362], ["N", 0.8333, 0.5, 0.362], ["N", 0.0, 0.8333, 0.362], ["N", 1.0, 0.3333, 0.362], ["H", 0.3333, 1.0, 0.3403], ["H", 0.1667, 0.1667, 0.3403], ["H", 0.3333, 0.5, 0.3403], ["H", 0.5, 0.8333, 0.3403], ["H", 0.6667, 0.6667, 0.3403], ["H", 0.6667, 0.1667, 0.3403], ["H", 0.8333, 0.5, 0.3403], ["H", 0.0, 0.8333, 0.3403], ["H", 1.0, 0.3333, 0.3403], ["Ga", 0.002, 0.5007, 0.9991], ["Ga", 0.1677, 0.8332, 0.9984], ["Ga", 0.0004, 0.0033, 0.0008], ["Ga", 0.1675, 0.3342, 0.001], ["Ga", 0.3362, 0.6673, 0.0024], ["Ga", 0.335, 0.168, 0.0], ["Ga", 0.504, 0.5044, 0.0002], ["Ga", 0.6687, 0.837, 0.0013], ["Ga", 0.5, 0.0001, 0.0003], ["Ga", 0.6714, 0.3369, 0.9994], ["Ga", 0.8367, 0.6699, 0.9999], ["Ga", 0.8362, 0.173, 0.0007], ["N", 0.1672, 0.6669, 0.0134], ["N", 0.3318, 0.9999, 0.0131], ["N", 0.1693, 0.1676, 0.0139], ["N", 0.3367, 0.5009, 0.0142], ["N", 0.5012, 0.8356, 0.0143], ["N", 0.504, 0.3364, 0.013], ["N", 0.6694, 0.6699, 0.0137], ["N", 0.8331, 0.0046, 0.0144], ["N", 0.6672, 0.1694, 0.0134], ["N", 0.8365, 0.5014, 0.0132], ["N", 0.0032, 0.836, 0.0128], ["N", 0.0027, 0.3367, 0.0139], ["Ga", 0.1662, 0.6667, 0.055], ["Ga", 0.3326, 0.9996, 0.0548], ["Ga", 0.1673, 0.1667, 0.0553], ["Ga", 0.334, 0.4999, 0.0555], ["Ga", 0.5005, 0.834, 0.0556], ["Ga", 0.5009, 0.3337, 0.0549], ["Ga", 0.6672, 0.667, 0.0553], ["Ga", 0.8334, 0.0008, 0.0555], ["Ga", 0.6669, 0.1672, 0.055], ["Ga", 0.8339, 0.4999, 0.0549], ["Ga", 0.0008, 0.8337, 0.0547], ["Ga", 0.0005, 0.3341, 0.0553], ["N", 0.0, 0.5, 0.0688], ["N", 0.1667, 0.8333, 0.0688], ["N", 0.0, 0.0, 0.0688], ["N", 0.1667, 0.3333, 0.0688], ["N", 0.3333, 0.6667, 0.0688], ["N", 0.3333, 0.1667, 0.0688], ["N", 0.5, 0.5, 0.0688], ["N", 0.6667, 0.8333, 0.0688], ["N", 0.5, 0.0, 0.0688], ["N", 0.6667, 0.3333, 0.0688], ["N", 0.8333, 0.6667, 0.0688], ["N", 0.8333, 0.1667, 0.0688], ["Ga", 0.0, 0.5, 0.1104], ["Ga", 0.1667, 0.8333, 0.1104], ["Ga", 0.0, 0.0, 0.1104], ["Ga", 0.1667, 0.3333, 0.1104], ["Ga", 0.3333, 0.6667, 0.1104], ["Ga", 0.3333, 0.1667, 0.1104], ["Ga", 0.5, 0.5, 0.1104], ["Ga", 0.6667, 0.8333, 0.1104], ["Ga", 0.5, 0.0, 0.1104], ["Ga", 0.6667, 0.3333, 0.1104], ["Ga", 0.8333, 0.6667, 0.1104], ["Ga", 0.8333, 0.1667, 0.1104], ["N", 0.1667, 0.6667, 0.124], ["N", 0.3333, 1.0, 0.124], ["N", 0.1667, 0.1667, 0.124], ["N", 0.3333, 0.5, 0.124], ["N", 0.5, 0.8333, 0.124], ["N", 0.5, 0.3333, 0.124], ["N", 0.6667, 0.6667, 0.124], ["N", 0.8333, 1.0, 0.124], ["N", 0.6667, 0.1667, 0.124], ["N", 0.8333, 0.5, 0.124], ["N", 0.0, 0.8333, 0.124], ["N", 1.0, 0.3333, 0.124], ["Ga", 0.1667, 0.6667, 0.1656], ["Ga", 0.3333, 1.0, 0.1656], ["Ga", 0.1667, 0.1667, 0.1656], ["Ga", 0.3333, 0.5, 0.1656], ["Ga", 0.5, 0.8333, 0.1656], ["Ga", 0.5, 0.3333, 0.1656], ["Ga", 0.6667, 0.6667, 0.1656], ["Ga", 0.8333, 1.0, 0.1656], ["Ga", 0.6667, 0.1667, 0.1656], ["Ga", 0.8333, 0.5, 0.1656], ["Ga", 0.0, 0.8333, 0.1656], ["Ga", 1.0, 0.3333, 0.1656], ["N", 0.0, 0.5, 0.1792], ["N", 0.1667, 0.8333, 0.1792], ["N", 0.0, 0.0, 0.1792], ["N", 0.1667, 0.3333, 0.1792], ["N", 0.3333, 0.6667, 0.1792], ["N", 0.3333, 0.1667, 0.1792], ["N", 0.5, 0.5, 0.1792], ["N", 0.6667, 0.8333, 0.1792], ["N", 0.5, 0.0, 0.1792], ["N", 0.6667, 0.3333, 0.1792], ["N", 0.8333, 0.6667, 0.1792], ["N", 0.8333, 0.1667, 0.1792], ["Ga", 0.0, 0.5, 0.2208], ["Ga", 0.1667, 0.8333, 0.2208], ["Ga", 0.0, 0.0, 0.2208], ["Ga", 0.1667, 0.3333, 0.2208], ["Ga", 0.3333, 0.6667, 0.2208], ["Ga", 0.3333, 0.1667, 0.2208], ["Ga", 0.5, 0.5, 0.2208], ["Ga", 0.6667, 0.8333, 0.2208], ["Ga", 0.5, 0.0, 0.2208], ["Ga", 0.6667, 0.3333, 0.2208], ["Ga", 0.8333, 0.6667, 0.2208], ["Ga", 0.8333, 0.1667, 0.2208], ["N", 0.1667, 0.6667, 0.2345], ["N", 0.3333, 1.0, 0.2345], ["N", 0.1667, 0.1667, 0.2345], ["N", 0.3333, 0.5, 0.2345], ["N", 0.5, 0.8333, 0.2345], ["N", 0.5, 0.3333, 0.2345], ["N", 0.6667, 0.6667, 0.2345], ["N", 0.8333, 1.0, 0.2345], ["N", 0.6667, 0.1667, 0.2345], ["N", 0.8333, 0.5, 0.2345], ["N", 0.0, 0.8333, 0.2345], ["N", 1.0, 0.3333, 0.2345], ["H", 0.3333, 1.0, 0.2561], ["H", 0.1667, 0.1667, 0.2561], ["H", 0.3333, 0.5, 0.2561], ["H", 0.5, 0.8333, 0.2561], ["H", 0.6667, 0.6667, 0.2561], ["H", 0.6667, 0.1667, 0.2561], ["H", 0.8333, 0.5, 0.2561], ["H", 0.0, 0.8333, 0.2561], ["H", 1.0, 0.3333, 0.2561], ["O", 0.0087, 0.5108, 0.6402], ["O", 0.3332, 0.5226, 0.6933], ["O", 0.8853, 0.8112, 0.7401], ["O", 0.248, 0.6894, 0.8006], ["O", 0.9684, 0.2322, 0.9085], ["Zr", 0.8337, 0.4833, 0.6662], ["O", 0.5062, 0.5115, 0.7631], ["O", 0.4996, 0.9985, 0.634], ["O", 0.3444, 0.6658, 0.9624], ["O", 0.4199, 0.0654, 0.8977], ["O", 0.9261, 0.5739, 0.7037], ["Tm", 0.3625, 0.5837, 0.7747], ["O", 0.9977, 0.0458, 0.6326], ["O", 0.5529, 0.7144, 0.8019], ["Zr", 0.2281, 0.2701, 0.8256], ["O", 0.2309, 0.9513, 0.6869], ["Zr", 0.3299, 0.8676, 0.659], ["Zr", 0.4411, 0.7337, 0.7064], ["Zr", 0.512, 0.1609, 0.9374], ["O", 0.6802, 0.1611, 0.9134], ["Zr", 0.4893, 0.3309, 0.6571], ["O", 0.6631, 0.9011, 0.9098], ["O", 0.877, 0.4015, 0.8454], ["O", 0.1575, 0.9268, 0.795], ["O", 0.6358, 0.7554, 0.6993], ["O", 0.1846, 0.3361, 0.9625], ["O", 0.973, 0.0127, 0.9631], ["O", 0.3732, 0.7327, 0.7443], ["Zr", 0.1785, 0.428, 0.8884], ["Zr", 0.0381, 0.1073, 0.8807], ["O", 0.3116, 0.1681, 0.6361], ["O", 0.4985, 0.9232, 0.6874], ["Zr", 0.4123, 0.2354, 0.8766], ["Zr", 0.649, 0.1004, 0.7636], ["O", 0.6471, 0.657, 0.9134], ["O", 0.1684, 0.8036, 0.9592], ["Zr", 0.1971, 0.6726, 0.9384], ["O", 0.5486, 0.2067, 0.7396], ["O", 0.0408, 0.1311, 0.741], ["Tm", 0.8337, 0.9512, 0.7177], ["O", 0.3621, 0.2842, 0.6919], ["O", 0.5155, 0.5089, 0.6366], ["O", 0.6782, 0.8107, 0.6351], ["Zr", 0.6578, 0.1159, 0.6656], ["Zr", 0.2534, 0.8316, 0.773], ["O", 0.8208, 0.6471, 0.9615], ["O", 0.5884, 0.2922, 0.8553], ["O", 0.7372, 0.503, 0.7656], ["O", 0.0676, 0.3495, 0.689], ["O", 0.2267, 0.9694, 0.7411], ["Zr", 0.096, 0.545, 0.8251], ["Zr", 0.9987, 0.2624, 0.7703], ["Tm", 0.4677, 0.5974, 0.8411], ["Zr", 0.1024, 0.9838, 0.6586], ["O", 0.5046, 0.1649, 0.679], ["Zr", 0.759, 0.7949, 0.8812], ["O", 0.1686, 0.8637, 0.6346], ["O", 0.6247, 0.0474, 0.851], ["O", 0.6773, 0.3396, 0.9579], ["Tm", 0.9014, 0.485, 0.7471], ["O", 0.5011, 0.335, 0.9137], ["O", 0.1497, 0.3557, 0.6358], ["Tm", 0.7245, 0.6906, 0.7704], ["O", 0.7901, 0.3018, 0.6814], ["O", 0.3495, 0.519, 0.9143], ["Tm", 0.7164, 0.9153, 0.8201], ["O", 0.0849, 0.2785, 0.8553], ["O", 0.9163, 0.9552, 0.9078], ["O", 0.3893, 0.7902, 0.9121], ["Tm", 0.0387, 0.7896, 0.7167], ["Zr", 0.3284, 0.3421, 0.939], ["Zr", 0.8362, 0.022, 0.9401], ["O", 0.0789, 0.687, 0.7516], ["O", 0.0658, 0.1516, 0.7971], ["Zr", 0.1728, 0.0877, 0.7687], ["O", 0.8436, 0.1934, 0.9607], ["Zr", 0.8259, 0.5507, 0.8635], ["O", 0.8136, 0.1672, 0.6334], ["O", 0.0751, 0.5121, 0.9078], ["O", 0.8486, 0.2658, 0.747], ["Zr", 0.9723, 0.1866, 0.66], ["O", 0.0121, 0.4967, 0.9592], ["O", 0.3178, 0.6909, 0.6356], ["O", 0.0933, 0.1282, 0.6854], ["O", 0.3423, 0.2287, 0.7956], ["O", 0.9247, 0.8406, 0.6798], ["O", 0.0035, 0.6604, 0.8331], ["O", 0.4958, 0.0136, 0.9616], ["O", 0.6574, 0.327, 0.6358], ["Zr", 0.8861, 0.345, 0.9281], ["O", 0.5089, 0.5097, 0.9595], ["Zr", 0.2094, 0.3145, 0.7127], ["O", 0.1896, 0.0934, 0.8548], ["Zr", 0.7032, 0.6931, 0.6625], ["O", 0.3837, 0.3808, 0.8553], ["O", 0.1826, 0.4018, 0.75], ["Zr", 0.6902, 0.5204, 0.935], ["O", 0.3234, 0.2389, 0.7423], ["O", 0.2448, 0.7022, 0.6867], ["O", 0.6258, 0.2565, 0.7941], ["O", 0.4556, 0.9711, 0.7759], ["O", 0.7716, 0.1213, 0.8001], ["Tm", 0.0119, 0.8656, 0.8309], ["Zr", 0.553, 0.9805, 0.8901], ["O", 0.6601, 0.4959, 0.6792], ["Zr", 0.5094, 0.7157, 0.9324], ["O", 0.36, 0.1909, 0.9602], ["Zr", 0.5249, 0.3378, 0.7685], ["O", 0.9233, 0.7547, 0.8743], ["O", 0.0037, 0.429, 0.7901], ["O", 0.8079, 0.4766, 0.9058], ["O", 0.6643, 0.849, 0.9618], ["O", 0.8873, 0.967, 0.8524], ["O", 0.6998, 0.9625, 0.7484], ["O", 0.5986, 0.7974, 0.859], ["O", 0.6756, 0.5982, 0.8554], ["O", 0.2759, 0.4574, 0.8115], ["Zr", 0.7041, 0.2335, 0.8302], ["O", 0.8402, 0.822, 0.8047], ["Zr", 0.3791, 0.1279, 0.7129], ["Zr", 0.1877, 0.5222, 0.6629], ["O", 0.801, 0.0633, 0.6835], ["O", 0.8309, 0.6462, 0.6367], ["O", 0.2429, 0.5685, 0.8574], ["O", 0.2251, 0.2448, 0.9021]]}, "structure_after_r2scan": {"lattice_angstrom": [[9.567, 5.524, 0.0], [-9.567, 5.524, 0.0], [0.0, 0.0, 47.04]], "sites_fractional": [["Ga", 0.0024, 0.5019, 0.5985], ["Ga", 0.1641, 0.837, 0.5951], ["Ga", 0.9956, 0.0075, 0.5937], ["Ga", 0.167, 0.3379, 0.5974], ["Ga", 0.3332, 0.6725, 0.5965], ["Ga", 0.3286, 0.1669, 0.5969], ["Ga", 0.5016, 0.505, 0.597], ["Ga", 0.6663, 0.8329, 0.5966], ["Ga", 0.501, 0.0023, 0.5951], ["Ga", 0.6649, 0.3329, 0.5961], ["Ga", 0.8324, 0.6661, 0.5966], ["Ga", 0.8294, 0.1696, 0.5954], ["N", 0.1641, 0.669, 0.5831], ["N", 0.3331, 0.0028, 0.5825], ["N", 0.1664, 0.1726, 0.5823], ["N", 0.3338, 0.5046, 0.5838], ["N", 0.5005, 0.8346, 0.5826], ["N", 0.4979, 0.3348, 0.5835], ["N", 0.6677, 0.6669, 0.5822], ["N", 0.8277, 0.0025, 0.582], ["N", 0.6645, 0.1687, 0.5818], ["N", 0.8351, 0.4997, 0.5835], ["N", 0.9967, 0.8375, 0.583], ["N", 0.9998, 0.3361, 0.5832], ["Ga", 0.1659, 0.6663, 0.5415], ["Ga", 0.3337, 0.0009, 0.5412], ["Ga", 0.1675, 0.1684, 0.5411], ["Ga", 0.3336, 0.5005, 0.5419], ["Ga", 0.5003, 0.8332, 0.5413], ["Ga", 0.4997, 0.3336, 0.5418], ["Ga", 0.6668, 0.6665, 0.5413], ["Ga", 0.8318, 0.0, 0.5409], ["Ga", 0.6664, 0.167, 0.5408], ["Ga", 0.8341, 0.4999, 0.5418], ["Ga", 0.9991, 0.8334, 0.5412], ["Ga", 0.0004, 0.3342, 0.5417], ["N", 0.0, 0.5, 0.5276], ["N", 0.1667, 0.8333, 0.5276], ["N", 0.0, 0.0, 0.5276], ["N", 0.1667, 0.3333, 0.5276], ["N", 0.3333, 0.6667, 0.5276], ["N", 0.3333, 0.1667, 0.5276], ["N", 0.5, 0.5, 0.5276], ["N", 0.6667, 0.8333, 0.5276], ["N", 0.5, 0.0, 0.5276], ["N", 0.6667, 0.3333, 0.5276], ["N", 0.8333, 0.6667, 0.5276], ["N", 0.8333, 0.1667, 0.5276], ["Ga", 0.0, 0.5, 0.486], ["Ga", 0.1667, 0.8333, 0.486], ["Ga", 0.0, 0.0, 0.486], ["Ga", 0.1667, 0.3333, 0.486], ["Ga", 0.3333, 0.6667, 0.486], ["Ga", 0.3333, 0.1667, 0.486], ["Ga", 0.5, 0.5, 0.486], ["Ga", 0.6667, 0.8333, 0.486], ["Ga", 0.5, 0.0, 0.486], ["Ga", 0.6667, 0.3333, 0.486], ["Ga", 0.8333, 0.6667, 0.486], ["Ga", 0.8333, 0.1667, 0.486], ["N", 0.1667, 0.6667, 0.4724], ["N", 0.3333, 1.0, 0.4724], ["N", 0.1667, 0.1667, 0.4724], ["N", 0.3333, 0.5, 0.4724], ["N", 0.5, 0.8333, 0.4724], ["N", 0.5, 0.3333, 0.4724], ["N", 0.6667, 0.6667, 0.4724], ["N", 0.8333, 1.0, 0.4724], ["N", 0.6667, 0.1667, 0.4724], ["N", 0.8333, 0.5, 0.4724], ["N", 0.0, 0.8333, 0.4724], ["N", 1.0, 0.3333, 0.4724], ["Ga", 0.1667, 0.6667, 0.4308], ["Ga", 0.3333, 1.0, 0.4308], ["Ga", 0.1667, 0.1667, 0.4308], ["Ga", 0.3333, 0.5, 0.4308], ["Ga", 0.5, 0.8333, 0.4308], ["Ga", 0.5, 0.3333, 0.4308], ["Ga", 0.6667, 0.6667, 0.4308], ["Ga", 0.8333, 1.0, 0.4308], ["Ga", 0.6667, 0.1667, 0.4308], ["Ga", 0.8333, 0.5, 0.4308], ["Ga", 0.0, 0.8333, 0.4308], ["Ga", 1.0, 0.3333, 0.4308], ["N", 0.0, 0.5, 0.4172], ["N", 0.1667, 0.8333, 0.4172], ["N", 0.0, 0.0, 0.4172], ["N", 0.1667, 0.3333, 0.4172], ["N", 0.3333, 0.6667, 0.4172], ["N", 0.3333, 0.1667, 0.4172], ["N", 0.5, 0.5, 0.4172], ["N", 0.6667, 0.8333, 0.4172], ["N", 0.5, 0.0, 0.4172], ["N", 0.6667, 0.3333, 0.4172], ["N", 0.8333, 0.6667, 0.4172], ["N", 0.8333, 0.1667, 0.4172], ["Ga", 0.0, 0.5, 0.3756], ["Ga", 0.1667, 0.8333, 0.3756], ["Ga", 0.0, 0.0, 0.3756], ["Ga", 0.1667, 0.3333, 0.3756], ["Ga", 0.3333, 0.6667, 0.3756], ["Ga", 0.3333, 0.1667, 0.3756], ["Ga", 0.5, 0.5, 0.3756], ["Ga", 0.6667, 0.8333, 0.3756], ["Ga", 0.5, 0.0, 0.3756], ["Ga", 0.6667, 0.3333, 0.3756], ["Ga", 0.8333, 0.6667, 0.3756], ["Ga", 0.8333, 0.1667, 0.3756], ["N", 0.1667, 0.6667, 0.362], ["N", 0.3333, 1.0, 0.362], ["N", 0.1667, 0.1667, 0.362], ["N", 0.3333, 0.5, 0.362], ["N", 0.5, 0.8333, 0.362], ["N", 0.5, 0.3333, 0.362], ["N", 0.6667, 0.6667, 0.362], ["N", 0.8333, 1.0, 0.362], ["N", 0.6667, 0.1667, 0.362], ["N", 0.8333, 0.5, 0.362], ["N", 0.0, 0.8333, 0.362], ["N", 1.0, 0.3333, 0.362], ["H", 0.3333, 1.0, 0.3403], ["H", 0.1667, 0.1667, 0.3403], ["H", 0.3333, 0.5, 0.3403], ["H", 0.5, 0.8333, 0.3403], ["H", 0.6667, 0.6667, 0.3403], ["H", 0.6667, 0.1667, 0.3403], ["H", 0.8333, 0.5, 0.3403], ["H", 0.0, 0.8333, 0.3403], ["H", 1.0, 0.3333, 0.3403], ["Ga", 0.0016, 0.4966, 0.999], ["Ga", 0.1675, 0.8286, 0.9982], ["Ga", 0.9994, 0.9989, 0.0006], ["Ga", 0.1676, 0.33, 0.0007], ["Ga", 0.3355, 0.663, 0.002], ["Ga", 0.3346, 0.1631, 0.0003], ["Ga", 0.5031, 0.4993, 0.0001], ["Ga", 0.6677, 0.8326, 0.0011], ["Ga", 0.4995, 0.9959, 0.0009], ["Ga", 0.6701, 0.3317, 0.9996], ["Ga", 0.8356, 0.6649, 0.9998], ["Ga", 0.8356, 0.1682, 0.0006], ["N", 0.1671, 0.6628, 0.0135], ["N", 0.3311, 0.9953, 0.0134], ["N", 0.1686, 0.1632, 0.0139], ["N", 0.3364, 0.4969, 0.0142], ["N", 0.5004, 0.8309, 0.0144], ["N", 0.5033, 0.3322, 0.0132], ["N", 0.6687, 0.6657, 0.0136], ["N", 0.8323, 0.0003, 0.0144], ["N", 0.6674, 0.1655, 0.0137], ["N", 0.8359, 0.4971, 0.0133], ["N", 0.0024, 0.8315, 0.0126], ["N", 0.0026, 0.3325, 0.0138], ["Ga", 0.1662, 0.6662, 0.0549], ["Ga", 0.3323, 0.999, 0.0549], ["Ga", 0.167, 0.1662, 0.0552], ["Ga", 0.3339, 0.4994, 0.0554], ["Ga", 0.5002, 0.8333, 0.0556], ["Ga", 0.5007, 0.3333, 0.0549], ["Ga", 0.667, 0.6665, 0.0551], ["Ga", 0.8331, 0.0004, 0.0554], ["Ga", 0.667, 0.1669, 0.0551], ["Ga", 0.8338, 0.4994, 0.0548], ["Ga", 0.0007, 0.8331, 0.0545], ["Ga", 0.0005, 0.3336, 0.0551], ["N", 0.0, 0.5, 0.0688], ["N", 0.1667, 0.8333, 0.0688], ["N", 0.0, 0.0, 0.0688], ["N", 0.1667, 0.3333, 0.0688], ["N", 0.3333, 0.6667, 0.0688], ["N", 0.3333, 0.1667, 0.0688], ["N", 0.5, 0.5, 0.0688], ["N", 0.6667, 0.8333, 0.0688], ["N", 0.5, 0.0, 0.0688], ["N", 0.6667, 0.3333, 0.0688], ["N", 0.8333, 0.6667, 0.0688], ["N", 0.8333, 0.1667, 0.0688], ["Ga", 0.0, 0.5, 0.1104], ["Ga", 0.1667, 0.8333, 0.1104], ["Ga", 0.0, 0.0, 0.1104], ["Ga", 0.1667, 0.3333, 0.1104], ["Ga", 0.3333, 0.6667, 0.1104], ["Ga", 0.3333, 0.1667, 0.1104], ["Ga", 0.5, 0.5, 0.1104], ["Ga", 0.6667, 0.8333, 0.1104], ["Ga", 0.5, 0.0, 0.1104], ["Ga", 0.6667, 0.3333, 0.1104], ["Ga", 0.8333, 0.6667, 0.1104], ["Ga", 0.8333, 0.1667, 0.1104], ["N", 0.1667, 0.6667, 0.124], ["N", 0.3333, 1.0, 0.124], ["N", 0.1667, 0.1667, 0.124], ["N", 0.3333, 0.5, 0.124], ["N", 0.5, 0.8333, 0.124], ["N", 0.5, 0.3333, 0.124], ["N", 0.6667, 0.6667, 0.124], ["N", 0.8333, 1.0, 0.124], ["N", 0.6667, 0.1667, 0.124], ["N", 0.8333, 0.5, 0.124], ["N", 0.0, 0.8333, 0.124], ["N", 1.0, 0.3333, 0.124], ["Ga", 0.1667, 0.6667, 0.1656], ["Ga", 0.3333, 1.0, 0.1656], ["Ga", 0.1667, 0.1667, 0.1656], ["Ga", 0.3333, 0.5, 0.1656], ["Ga", 0.5, 0.8333, 0.1656], ["Ga", 0.5, 0.3333, 0.1656], ["Ga", 0.6667, 0.6667, 0.1656], ["Ga", 0.8333, 1.0, 0.1656], ["Ga", 0.6667, 0.1667, 0.1656], ["Ga", 0.8333, 0.5, 0.1656], ["Ga", 0.0, 0.8333, 0.1656], ["Ga", 1.0, 0.3333, 0.1656], ["N", 0.0, 0.5, 0.1792], ["N", 0.1667, 0.8333, 0.1792], ["N", 0.0, 0.0, 0.1792], ["N", 0.1667, 0.3333, 0.1792], ["N", 0.3333, 0.6667, 0.1792], ["N", 0.3333, 0.1667, 0.1792], ["N", 0.5, 0.5, 0.1792], ["N", 0.6667, 0.8333, 0.1792], ["N", 0.5, 0.0, 0.1792], ["N", 0.6667, 0.3333, 0.1792], ["N", 0.8333, 0.6667, 0.1792], ["N", 0.8333, 0.1667, 0.1792], ["Ga", 0.0, 0.5, 0.2208], ["Ga", 0.1667, 0.8333, 0.2208], ["Ga", 0.0, 0.0, 0.2208], ["Ga", 0.1667, 0.3333, 0.2208], ["Ga", 0.3333, 0.6667, 0.2208], ["Ga", 0.3333, 0.1667, 0.2208], ["Ga", 0.5, 0.5, 0.2208], ["Ga", 0.6667, 0.8333, 0.2208], ["Ga", 0.5, 0.0, 0.2208], ["Ga", 0.6667, 0.3333, 0.2208], ["Ga", 0.8333, 0.6667, 0.2208], ["Ga", 0.8333, 0.1667, 0.2208], ["N", 0.1667, 0.6667, 0.2345], ["N", 0.3333, 1.0, 0.2345], ["N", 0.1667, 0.1667, 0.2345], ["N", 0.3333, 0.5, 0.2345], ["N", 0.5, 0.8333, 0.2345], ["N", 0.5, 0.3333, 0.2345], ["N", 0.6667, 0.6667, 0.2345], ["N", 0.8333, 1.0, 0.2345], ["N", 0.6667, 0.1667, 0.2345], ["N", 0.8333, 0.5, 0.2345], ["N", 0.0, 0.8333, 0.2345], ["N", 1.0, 0.3333, 0.2345], ["H", 0.3333, 1.0, 0.2561], ["H", 0.1667, 0.1667, 0.2561], ["H", 0.3333, 0.5, 0.2561], ["H", 0.5, 0.8333, 0.2561], ["H", 0.6667, 0.6667, 0.2561], ["H", 0.6667, 0.1667, 0.2561], ["H", 0.8333, 0.5, 0.2561], ["H", 0.0, 0.8333, 0.2561], ["H", 1.0, 0.3333, 0.2561], ["O", 0.0107, 0.5063, 0.6389], ["O", 0.3316, 0.5173, 0.695], ["O", 0.8544, 0.7778, 0.7387], ["O", 0.2223, 0.646, 0.7985], ["O", 0.9653, 0.2159, 0.9087], ["Zr", 0.8345, 0.482, 0.6614], ["O", 0.4964, 0.4796, 0.7646], ["O", 0.5061, 0.9984, 0.6343], ["O", 0.3424, 0.6542, 0.9623], ["O", 0.4144, 0.0426, 0.8995], ["O", 0.943, 0.5816, 0.6954], ["Tm", 0.3533, 0.5569, 0.775], ["O", 0.998, 0.0444, 0.6326], ["O", 0.549, 0.688, 0.8014], ["Zr", 0.2226, 0.2457, 0.825], ["O", 0.2225, 0.9399, 0.686], ["Zr", 0.3338, 0.8672, 0.6585], ["Zr", 0.4576, 0.7551, 0.7098], ["Zr", 0.5101, 0.1461, 0.9376], ["O", 0.6786, 0.1452, 0.9138], ["Zr", 0.4875, 0.3261, 0.6579], ["O", 0.6606, 0.8852, 0.9093], ["O", 0.8606, 0.3759, 0.8469], ["O", 0.1404, 0.8902, 0.7934], ["O", 0.6274, 0.743, 0.6964], ["O", 0.1876, 0.3256, 0.9625], ["O", 0.9689, 0.003, 0.963], ["O", 0.3452, 0.7021, 0.745], ["Zr", 0.1769, 0.4077, 0.8893], ["Zr", 0.0348, 0.0883, 0.8806], ["O", 0.3137, 0.1706, 0.636], ["O", 0.5008, 0.933, 0.688], ["Zr", 0.4012, 0.2052, 0.8764], ["Zr", 0.6192, 0.0637, 0.7622], ["O", 0.6461, 0.6419, 0.9139], ["O", 0.1711, 0.795, 0.9595], ["Zr", 0.1981, 0.6644, 0.9379], ["O", 0.531, 0.1709, 0.7383], ["O", 0.0067, 0.0785, 0.7441], ["Tm", 0.8184, 0.9301, 0.7161], ["O", 0.3714, 0.2866, 0.6933], ["O", 0.5164, 0.5073, 0.6364], ["O", 0.6778, 0.8111, 0.6344], ["Zr", 0.6614, 0.123, 0.6669], ["Zr", 0.2276, 0.7853, 0.7698], ["O", 0.8171, 0.6347, 0.9617], ["O", 0.5619, 0.2337, 0.8532], ["O", 0.7207, 0.4591, 0.7583], ["O", 0.0662, 0.349, 0.6895], ["O", 0.2125, 0.9395, 0.74], ["Zr", 0.0899, 0.5127, 0.8272], ["Zr", 0.9761, 0.2209, 0.7707], ["Tm", 0.4684, 0.5695, 0.8413], ["Zr", 0.0948, 0.9744, 0.6587], ["O", 0.4955, 0.1574, 0.6778], ["Zr", 0.7592, 0.7762, 0.8816], ["O", 0.1699, 0.8634, 0.6342], ["O", 0.6378, 0.0264, 0.8511], ["O", 0.6738, 0.3276, 0.9586], ["Tm", 0.8662, 0.4361, 0.7318], ["O", 0.4981, 0.3159, 0.9134], ["O", 0.1549, 0.3571, 0.6367], ["Tm", 0.7197, 0.6493, 0.7709], ["O", 0.7791, 0.31, 0.6868], ["O", 0.351, 0.5031, 0.9141], ["Tm", 0.715, 0.8862, 0.8201], ["O", 0.084, 0.2603, 0.8558], ["O", 0.9127, 0.9393, 0.908], ["O", 0.389, 0.7754, 0.9122], ["Tm", 0.023, 0.775, 0.7167], ["Zr", 0.329, 0.3268, 0.9389], ["Zr", 0.833, 0.0106, 0.9395], ["O", 0.0452, 0.6437, 0.7484], ["O", 0.0566, 0.1182, 0.7989], ["Zr", 0.1575, 0.0549, 0.769], ["O", 0.8427, 0.1829, 0.9608], ["Zr", 0.8315, 0.5354, 0.8649], ["O", 0.8204, 0.1783, 0.6346], ["O", 0.076, 0.4963, 0.9081], ["O", 0.8327, 0.2338, 0.747], ["Zr", 0.9781, 0.1868, 0.6602], ["O", 0.0126, 0.4887, 0.9593], ["O", 0.317, 0.6899, 0.6355], ["O", 0.1014, 0.1297, 0.6853], ["O", 0.3296, 0.1968, 0.7952], ["O", 0.9177, 0.8424, 0.6805], ["O", 0.0043, 0.6372, 0.8353], ["O", 0.4959, 0.0028, 0.9624], ["O", 0.6593, 0.3208, 0.6357], ["Zr", 0.888, 0.3339, 0.9285], ["O", 0.5076, 0.4972, 0.9597], ["Zr", 0.2168, 0.3182, 0.7122], ["O", 0.1863, 0.0702, 0.8555], ["Zr", 0.6929, 0.6833, 0.6608], ["O", 0.3819, 0.3532, 0.8549], ["O", 0.1684, 0.3672, 0.7511], ["Zr", 0.688, 0.505, 0.9353], ["O", 0.306, 0.2094, 0.7418], ["O", 0.2617, 0.7076, 0.6872], ["O", 0.6137, 0.2263, 0.793], ["O", 0.4309, 0.9379, 0.7757], ["O", 0.7501, 0.0744, 0.796], ["Tm", 0.011, 0.8428, 0.8311], ["Zr", 0.5543, 0.9689, 0.8899], ["O", 0.6629, 0.4933, 0.6779], ["Zr", 0.5083, 0.7014, 0.9323], ["O", 0.3599, 0.1784, 0.9608], ["Zr", 0.511, 0.3041, 0.7675], ["O", 0.9247, 0.7395, 0.8754], ["O", 0.9944, 0.3599, 0.7994], ["O", 0.8082, 0.4604, 0.9071], ["O", 0.6616, 0.8383, 0.9617], ["O", 0.8874, 0.9451, 0.8522], ["O", 0.6334, 0.9158, 0.7379], ["O", 0.5996, 0.7709, 0.8586], ["O", 0.6751, 0.5701, 0.8566], ["O", 0.2831, 0.4372, 0.8126], ["Zr", 0.6987, 0.2066, 0.829], ["O", 0.8341, 0.7865, 0.8053], ["Zr", 0.3646, 0.1084, 0.7117], ["Zr", 0.194, 0.5249, 0.6647], ["O", 0.8052, 0.0695, 0.684], ["O", 0.8338, 0.6481, 0.6357], ["O", 0.2429, 0.5465, 0.8582], ["O", 0.2201, 0.2257, 0.9027]]}, "definitions": "The barrier for holes is the channel's valence edge less the insulator's, and that for electrons is the insulator's conduction edge less the channel's. By our own rule, the glass's valence edge passes over one filled level for every 20 anions, which in oxides usually puts it 0.2 to 0.7 eV under the highest, and with nitrogen can put it further. Its conduction edge passes over up to as many empty levels that are spread over fewer than ten atoms.", "run_times": ["r²SCAN and HSE06 on the channel's crystal in our DFT code (4 atoms): 11 s on 16 vCPUs (Intel Xeon).", "melt, quench and vibrations of the glass with PET-MAD, 6 runs (87 atoms): 1,314 to 1,833 s each on 4 vCPUs (AMD EPYC).", "r²SCAN relaxation of the glass in our DFT code, 6 runs (87 atoms): 133 to 498 s each on 16 vCPUs (AMD EPYC, Intel Xeon).", "levels of the glass in our DFT code, once with HSE06 and twice with dielectric-dependent PBE0, 6 runs (87 atoms): 138 to 390 s each on 16 vCPUs (AMD EPYC, Intel Xeon).", "melt and quench of the insulator on the channel with PET-MAD, 10 runs (293 atoms): 1,322 to 3,260 s each on 16 vCPUs (AMD EPYC).", "r²SCAN relaxation of the stack in our DFT code, 10 runs (383 atoms): 284 to 742 s each on 16 vCPUs (AMD EPYC, Intel Xeon)."]}